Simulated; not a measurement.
{"formula": "NiMoO4", "space_group": "P2_1/c", "property": "relaxed structure and formation energy", "method": {"name": "r²SCAN+U (U = 2.4 eV on Ni and 2.7 eV on Mo)", "program": "dft", "known_error": "On oxides and halides with a U in our tests, it missed measured formation enthalpies by 0.03 eV per atom and volumes by 1% on average. Its competing phases and elements may have used one too. Put on one zero, their energies agreed within 0.13 meV per atom in nine of ten, but about one magnetic run in fifty ended in another state."}, "notes": ["A learned potential took the relaxation's first steps, and DFT finished it. No distortion of lower symmetry was looked for, except any that an order of spins or orbitals brings, so the crystal may be unstable against one.", "The hull is built from a list of measured and predicted phases of these elements, in the same method. Most of those were relaxed by a learned potential and then loosely by DFT, which in a few left the potential's cell as it was.", "The energies of the metals with a U, and of O₂, F₂ and Cl₂, each have a shift that is fitted to measured formation enthalpies.", "A label such as O1 counts that element's sites, in the structure's order.", "The formation energy is relative to Ni's fitted energy, Mo's fitted energy and O₂'s fitted energy.", "Its gap is called direct or indirect in the zone of the magnetic cell, which is twice as large as the crystal's primitive cell and folds its bands.", "In our tests on oxides of divalent Mn or Ni, the gap in r²SCAN with a U was mostly too narrow, by up to 1.8 eV.", "r²SCAN+U can choose the wrong magnetic order, or give one to a crystal that really has none."], "values": {"formation_energy_eV_per_atom": -1.713, "energy_above_hull_meV_per_atom": 30, "band_gap_eV": 3.5, "gap_is_direct": false, "least_direct_gap_eV": 3.55, "density_g_per_cm3": 4.76, "volume_Å3_per_atom": 12.71, "magnetic_order": "antiferromagnetic", "kind_of_order_is_decided_in_this_method": true, "net_moment_μB_per_formula_unit": 0.0, "dimensions_of_bonding": 3, "is_polar": false, "nearest_neighbours_Å": {"Mo–O": 1.73, "Ni–O": 2.01}, "neighbours": {"Ni": "6 O at 2.01 to 2.14 Å [NiO₆ octahedron, angles 80 to 107°]", "Mo": "4 O at 1.73 to 1.81 Å [MoO₄ tetrahedron, angles 106 to 115°]", "O1": "1 Mo at 1.80 Å and 2 Ni at 2.02 and 2.14 Å", "O2": "1 Mo at 1.75 Å and 1 Ni at 2.04 Å (Mo–O–Ni 140°)", "O3": "1 Mo at 1.73 Å and 1 Ni at 2.01 Å (Mo–O–Ni 135°)", "O4": "1 Mo at 1.81 Å and 2 Ni at 2.05 and 2.13 Å"}, "shortest_distances_of_other_pairs_Å": {"Ni–Ni": 3.06, "Ni–Mo": 3.44}, "lowest_mixture_of_other_formulas": [{"formula": "MoO3", "space_group": "P2_1/c", "share_of_atoms": 0.667, "formation_energy_eV_per_atom": -1.901, "structure_is_from": "the Materials Project"}, {"formula": "NiO", "space_group": "Fm-3m", "share_of_atoms": 0.333, "formation_energy_eV_per_atom": -1.234, "structure_is_from": "the Materials Project"}], "energy_above_that_mixture_meV_per_atom": -35}, "measured": ["Measured on NiMoO4 (C2/m): band gap 2.2 eV.", "Measured on NiMoO4 (C2/m): formation enthalpy -251.3 kcal/mol (298 K).", "Measured on NiMoO4 (C2/m): optical gap 2.81 eV (powder, UV-Vis diffuse reflectance).", "Measured on NiMoO4 (C2/m): smallest direct gap 2.99 eV (single crystal, 295 K, optical absorption)."], "structure": {"cell": {"a": 5.32, "b": 8.564, "c": 7.988, "beta": 123.09}, "sites": [["Ni", "4e", 0.173, 0.0509, 0.4003], ["Mo", "4e", 0.3414, 0.6803, 0.5982], ["O", "4e", 0.1069, 0.6498, 0.0326], ["O", "4e", 0.176, 0.5551, 0.391], ["O", "4e", 0.3162, 0.2479, 0.8504], ["O", "4e", 0.413, 0.5785, 0.8188]], "relaxed_in": "r²SCAN+U (U = 2.4 eV on Ni and 2.7 eV on Mo)", "before_relaxation": {"source": "a calculated one from the Alexandria database", "space_group": "P2_1/c", "cell": {"a": 5.421, "b": 8.689, "c": 8.102, "beta": 123.21}, "sites": [["Ni", "4e", 0.1749, 0.0523, 0.4002], ["Mo", "4e", 0.3381, 0.6812, 0.5989], ["O", "4e", 0.1063, 0.6478, 0.0339], ["O", "4e", 0.1708, 0.5561, 0.3911], ["O", "4e", 0.3198, 0.2469, 0.8511], ["O", "4e", 0.4125, 0.5786, 0.8206]]}}, "notes_on_the_results": {"notes": ["Through its 6 O, Ni shares edges with 2 Ni, and corners with 6 Mo. Through its 4 O, Mo shares corners with 6 Ni.", "The crystal lies 30 meV per atom above another structure of this formula, one from the Materials Project in space group P2/c. That structure has a formation energy of −1.743 eV per atom and 10.6 Å³ per atom, and is listed with 12 atoms in its primitive cell. On its own mesh of k-points, that structure's gap is 2.5 eV in r²SCAN+U (a full calculation may find another magnetic order, and a gap that differs by about 1 eV). The Materials Project or the COD lists a sample in that space group.", "The MoO₃ in the mixture lies 29 meV per atom below a measured form, which is in space group Pnma (COD 9014987).", "Occupations of the d shells' natural orbitals, out of 1 for each spin, with U = 2.7 eV on Mo and 2.4 eV on Ni: Ni, majority 1.00 × 3, 0.99 × 2 and minority 0.99 × 3, 0.13, 0.12; Mo, 0.41 × 2, 0.40, 0.39, 0.37 in both spins."]}, "run_times": {"relaxation_and_ground_state": ["The learned potential PET-OMat, first guess at the structure, which DFT may not use (24 atoms): 12 s on 4 vCPUs (AMD EPYC).", "r²SCAN+U single point, 21 runs (spin-polarised): from 10 s (24 atoms, 40 k-points, light settings) to 62 s (24 atoms, 120 k-points) on 16 vCPUs (AMD EPYC), summing to 7.8 min.", "r²SCAN+U single point (24 atoms, 36 k-points, light settings): 21 s on 4 vCPUs (AMD EPYC).", "r²SCAN+U relaxation (24 atoms, 36 k-points, spin-polarised, 6 steps): 17 s on 16 vCPUs (AMD EPYC).", "r²SCAN+U single point with band energies, 2 runs (48 atoms, 60 k-points, spin-polarised): 98 s (bands at 61 k-points) and 2.3 min (bands at 95 k-points) on 16 vCPUs (AMD EPYC).", "Together these used 3.2 vCPU-hours."]}}